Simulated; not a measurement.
{"formula": "Pr4O3Br4", "space_group": "Pmm2", "property": "band gap", "method": {"name": "HSE06, without phonons or spin–orbit coupling", "program": "our DFT code", "known_error": "In our tests on six semiconductors with 4f electrons in the core, HSE06's gap was narrower than the measured one, mostly an edge of absorption, by 0.35 eV on average and by up to 0.6."}, "notes": ["Real 4f levels can lie within the gap, and absorb light below it.", "Coordinates of k are in the reciprocal axes of the conventional cell.", "The remaining notes are on the crystal's structure and ground state.", "Pr is calculated as trivalent, with its 4f electrons held in the core, so their moment and levels are left out. Its PAW file is pslibrary's, regenerated with an added f projector that was set by agreement with VASP.", "Pr's filled 4f level can really lie above the anions' bands, and narrow the gap greatly. Pr₂O₃'s measured optical gap is 3.9 eV (quoted by Boust et al., arXiv:2110.00400), while in our test HSE06 gave 5.3 with Pr's 4f shell frozen."], "structure": {"cell": {"a": 4.045, "b": 8.117, "c": 7.793}, "sites": [["Pr", "1a", 0, 0, -0.0096], ["Pr", "1b", 0, 0.5, 0], ["Pr", "2h", 0.5, 0.2483, 0.6779], ["O", "1c", 0.5, 0, 0.8364], ["O", "2g", 0, 0.2563, 0.8368], ["Br", "1a", 0, 0, 0.4811], ["Br", "1b", 0, 0.5, 0.4912], ["Br", "2h", 0.5, 0.2508, 0.1889]], "relaxed_in": "r²SCAN", "starting_structure": "a calculated one from the Open Quantum Materials Database"}, "values": {"band_gap_eV": 1.32, "gap_type": "indirect", "valence_top_at": "zone-boundary point k = (0.5, 0, 0.5)", "conduction_bottom_at": "Γ", "least_direct_gap_eV": 1.77, "least_direct_gap_at": "zone-boundary point k = (0, 0.5, 0)"}, "ground_state": {"method": "r²SCAN", "program": "our DFT code", "energy_above_hull_meV_per_atom": 0, "band_gap_eV": 0.96, "magnetic_order_without_4f_moments": "none"}, "run_times": {"this_property": ["Our DFT code, HSE06 single point with band energies (11 atoms, 72 k-points, bands at 5 k-points): 5.5 min on 16 vCPUs (Intel Xeon)."]}}